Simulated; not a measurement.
{"formula": "Ba3AgRu2O9", "space_group": "P-3m1", "property": "magnetic moments under pressure", "method": {"name": "r²SCAN, from cells of slightly less and more volume with the shape and atoms relaxed, at 0 K", "program": "dft", "known_error": "In our tests of r²SCAN on three strongly magnetic metals, the net moment's fall with pressure was within 12% of the measured one in two of them, but three times too small in YFe₂, and in 29 crystals whose d ln m/d ln V was 1 or more, another meta-GGA found no magnetic order in half, and typically differed by a factor of two in the rest."}, "notes": ["The remaining notes are on the crystal's structure and ground state.", "Without a U, r²SCAN can turn an insulating oxide or halide with moments into a metal.", "r²SCAN can give a metal moments that are too large, or that the real one lacks, and can choose the wrong order."], "caution": "Some of these results are doubtful; see the notes after them.", "structure": {"cell": {"a": 5.784, "c": 7.256}, "sites": [["Ag", "1a", 0, 0, 0], ["Ba", "1b", 0, 0, 0.5], ["Ba", "2d", "1/3", "2/3", 0.1732], ["Ru", "2d", "1/3", "2/3", 0.6647], ["O", "3f", 0.5, 0, 0.5], ["O", "6i", 0.1772, 0.8228, 0.8047]], "relaxed_in": "r²SCAN", "starting_structure": "a calculated one from the Alexandria database"}, "values": {"log_moment_slope_with_log_volume": -0.33, "hydrostatic_bulk_modulus_GPa": 111}, "ground_state": {"method": "r²SCAN", "program": "dft", "energy_above_hull_meV_per_atom": 6, "magnetic_order": "antiferromagnetic"}, "notes_on_the_results": {"notes": ["With 2% less and more volume (steps of 0.02 in ln V), and the shape and atoms relaxed, in the same magnetic order, the pressure changes by +2.37 and −2.09 GPa, which is a bulk modulus of 111 GPa. Each 1% of volume changes a by 0.27% and c by 0.46%.", "The integral of the spin density's size, which is 0.33 μB per atom, changes by +0.80% when squeezed and by −0.51% when stretched, so d ln m/d ln V is −0.33.", "In this method a strain lowers the structure's energy, so it is mechanically unstable, and these results are for it with its symmetry kept.", "The remaining notes are on the crystal's structure and ground state.", "The ground state's Fermi level lies about 0.2 eV below a gap of about 1.0 eV, with 2 holes between them for every 30 atoms.", "The ground state leaves out spin–orbit coupling, which is strong on Ru, and can change or remove the moments, and with them the order and any gap."]}, "run_times": {"this_property": ["r²SCAN relaxation in a fixed cell, 5 runs (30 atoms, 243 k-points, spin-polarised): from 25 s (4 steps) to 56 s (5 steps) on 16 vCPUs, summing to 3.4 min."]}}